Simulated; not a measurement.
{"formula": "CsFeF4", "space_group": "P4/nmm", "property": "Bader charges", "method": {"name": "r²SCAN+U (U = 2.5 eV on Fe), with Bader's analysis of the density", "program": "our DFT code", "known_error": "In our tests on over 100 crystals, our DFT code's and VASP's mean charges of an element differed by 0.01 e in the median, and by about 0.3 e at most, in perchlorates, where our DFT code's match a calculation with all the electrons."}, "notes": ["A Bader charge is not an oxidation state: in a salt it's usually smaller, and in an alloy it also counts how the atoms share the space.", "Our own script averages the atoms' charges, and gives any maximum of the density on a bond between two like atoms of a non-metal or metalloid to those atoms.", "The remaining notes are on the crystal's structure and ground state.", "In our tests on five chlorides and bromides, the gap in r²SCAN with a U was up to 1.5 eV too narrow. We have tested no fluoride, whose gap may be several eV too narrow.", "r²SCAN+U can choose the wrong magnetic order, or give one to a crystal that really has none."], "structure": {"origin_choice": 2, "cell": {"a": 7.827, "c": 6.523}, "sites": [["Cs", "2a", 0.75, 0.25, 0], ["Cs", "2c", 0.25, 0.25, 0.0533], ["Fe", "4e", 0, 0, 0.5], ["F", "8i", 0.25, 0.5024, 0.4567], ["F", "8j", 0.0274, 0.0274, 0.7842]], "relaxed_in": "r²SCAN+U (U = 2.5 eV on Fe)", "starting_structure": "a calculated one from the Materials Project"}, "values": {"mean_charges_e": {"Cs": 0.93, "Fe": 2.15, "F": -0.77}, "mean_basin_volumes_Å3": {"Cs": 32.8, "Fe": 7.2, "F": 14.9}}, "ground_state": {"method": "r²SCAN+U", "program": "our DFT code", "energy_above_hull_meV_per_atom": 0, "magnetic_order": "antiferromagnetic"}, "run_times": {"this_property": ["Our DFT code, r²SCAN+U single point with Bader charges (48 atoms, 75 k-points, spin-polarised): 61 s on 16 vCPUs (AMD EPYC)."]}}